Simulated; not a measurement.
{"material": "amorphous Ba₂Sc₂O₅ on SiGe₃", "family": "amorphous insulators on silicon, germanium and other cubic channels", "design": {"channel": "SiGe3", "host": "Sc", "guest": "Ba", "share": 0.5, "nitrogen": 0}, "what": "one periodic stack of amorphous Ba₂Sc₂O₅ and SiGe₃(001), with two interfaces", "formula": "Ba26Sc26Ge64O81Si24", "method": "A stack is periodic, with two abrupt interfaces on SiGe₃(001), and has no native oxide, interlayer, hydrogen or fixed charge. The insulator has just enough extra anions to take the electrons of the faces' cut bonds. The channel is an unstrained, ordered cell of eight atoms, and not a random alloy. The insulator was melted and quenched between the faces by the learned potential PET-MAD, with every mass set to 25 u, under restraints that keep the channel whole, its back bonds free of anions, the anions apart and the film unpolarised. Then r²SCAN relaxed it for up to about eight steps at one k-point, with the channel's inner planes held, and lined up the two sides by the potentials at their atoms. The insulator's edges are medians over 6 cells of the glass alone, which PET-MAD quenched and r²SCAN relaxed. They are from PBE0 with 1/ε∞ of exact exchange, in one snapshot of PET-MAD's zero-point and 300 K vibrations. The channel's edges are HSE06's at r²SCAN's lattice, with the valence edge raised as spin–orbit coupling raises r²SCAN's. The code is our DFT code, but for the channel's lattice and spin–orbit shift and the glass's ε∞, which are VASP's.", "check_against_measurements": {"summary": "This method failed its check, against internal photoemission from one group on 12 channels and photoemission from seven groups on silicon. Between channels, a change in the insulator's conduction edge over the channel's valence edge was 0.68 eV off (root mean square), where 0.5 was allowed and predicting no change gives 0.70. A change of insulator was 0.69 eV off for electrons, against 0.64, and 0.87 for holes, against 0.92. Without silica, both were about twice as far off as predicting no change. Against internal photoemission, the conduction edges of insulators other than silica lay 0.5 eV too low on silicon, on average, and 0.5 eV too high on germanium. Barriers for holes were 0.7 eV too high on average, and Al₂O₃'s and HfO₂'s on silicon 0.9 to 2.3 eV too high. Nine of the alloy channels weren't compared, SiGe among them. The channel's gap, which the barrier for electrons subtracts, is unchecked, as are the density, the permittivity and the bonds.", "properties": {}}, "caveats": ["The potential feels no long-range field, and it sets where the ions near the interface end up, and so the interface's dipole. Melting eight pairs again in r²SCAN moved their mean barriers by up to 0.7 eV, and the standard errors leave that out.", "A stack has a gap if r²SCAN gives it over 0.3 eV at its one k-point. The others are averaged in, and the mean is unsound if they are the majority.", "By our own rule, a cell is partly crystallised if its cations' strongest Bragg peak is over half a perfect crystal's. Glassy ones have 0.15 to 0.4 of it, and some lie between.", "The hybrid's gaps of these glasses can miss those of real films by about 2 eV either way. Silica's is 9.9 eV against a measured 8.9 (Afanas'ev and Stesmans, 2000)."], "this_stack": {"electron_barrier_ev": 2.281, "hole_barrier_ev": 1.644, "r2scan_gap_at_one_k_point_ev": 0.451}, "mean_of_all_stacks": {"electron_barrier_ev": 2.012, "hole_barrier_ev": 1.912, "percent_with_a_gap": 70.0}, "partly_crystallised": false, "strongest_bragg_peak_of_the_cations": 0.213, "mean_atom_of_the_channel_faces": {"bonds_to_insulator_anions": 1.938, "bonds_to_insulator_cations": 0.0, "bonds_along_the_face": 0.0, "share_with_under_four_bonds": 0.062}, "largest_force_left_ev_angstrom": 0.478, "quench_ps": 13.8, "structure_from_learned_potential": {"lattice_angstrom": [[11.229, 0.0, 0.0], [0.0, 11.229, 0.0], [0.0, 0.0, 37.062]], "sites_fractional": [["Ge", 0.0102, 0.0344, 0.3804], ["Ge", 0.2455, 0.2469, 0.3744], ["Ge", 0.0091, 0.5324, 0.3809], ["Ge", 0.2293, 0.7388, 0.3775], ["Ge", 0.5292, 0.0133, 0.3753], ["Ge", 0.7302, 0.2331, 0.3777], ["Ge", 0.5161, 0.5084, 0.3797], ["Ge", 0.7334, 0.735, 0.3821], ["Ge", 0.3802, 0.1217, 0.3393], ["Ge", 0.3729, 0.6221, 0.3419], ["Ge", 0.8718, 0.1292, 0.3391], ["Ge", 0.8711, 0.6315, 0.3413], ["Si", 0.1236, 0.3893, 0.3417], ["Si", 0.1206, 0.8851, 0.3427], ["Si", 0.628, 0.3782, 0.3406], ["Si", 0.6353, 0.8726, 0.3397], ["Si", 0.2487, 0.9988, 0.3039], ["Si", 0.25, 0.5005, 0.3035], ["Si", 0.752, 0.9981, 0.3028], ["Si", 0.7518, 0.5002, 0.304], ["Ge", 0.0035, 0.2576, 0.3039], ["Ge", 0.0006, 0.7564, 0.3043], ["Ge", 0.5027, 0.2541, 0.3031], ["Ge", 0.501, 0.7517, 0.3043], ["Ge", 0.1264, 0.1236, 0.2651], ["Ge", 0.3736, 0.3764, 0.2651], ["Ge", 0.1264, 0.6236, 0.2651], ["Ge", 0.3736, 0.8764, 0.2651], ["Ge", 0.6264, 0.1236, 0.2651], ["Ge", 0.8736, 0.3764, 0.2651], ["Ge", 0.6264, 0.6236, 0.2651], ["Ge", 0.8736, 0.8764, 0.2651], ["Ge", 0.0014, 0.9986, 0.2264], ["Ge", 0.2486, 0.2514, 0.2264], ["Ge", 0.0014, 0.4986, 0.2264], ["Ge", 0.2486, 0.7514, 0.2264], ["Ge", 0.5014, 0.9986, 0.2264], ["Ge", 0.7486, 0.2514, 0.2264], ["Ge", 0.5014, 0.4986, 0.2264], ["Ge", 0.7486, 0.7514, 0.2264], ["Ge", 0.3736, 0.1236, 0.1885], ["Ge", 0.3736, 0.6236, 0.1885], ["Ge", 0.8736, 0.1236, 0.1885], ["Ge", 0.8736, 0.6236, 0.1885], ["Si", 0.1264, 0.3764, 0.1885], ["Si", 0.1264, 0.8764, 0.1885], ["Si", 0.6264, 0.3764, 0.1885], ["Si", 0.6264, 0.8764, 0.1885], ["Si", 0.2486, 0.9986, 0.1515], ["Si", 0.2486, 0.4986, 0.1515], ["Si", 0.7486, 0.9986, 0.1515], ["Si", 0.7486, 0.4986, 0.1515], ["Ge", 0.0014, 0.2514, 0.1515], ["Ge", 0.0014, 0.7514, 0.1515], ["Ge", 0.5014, 0.2514, 0.1515], ["Ge", 0.5014, 0.7514, 0.1515], ["Ge", 0.1264, 0.1236, 0.1136], ["Ge", 0.3736, 0.3764, 0.1136], ["Ge", 0.1264, 0.6236, 0.1136], ["Ge", 0.3736, 0.8764, 0.1136], ["Ge", 0.6264, 0.1236, 0.1136], ["Ge", 0.8736, 0.3764, 0.1136], ["Ge", 0.6264, 0.6236, 0.1136], ["Ge", 0.8736, 0.8764, 0.1136], ["Ge", 0.9986, 0.0034, 0.0744], ["Ge", 0.2507, 0.2486, 0.0747], ["Ge", 0.0043, 0.4946, 0.0745], ["Ge", 0.2505, 0.7536, 0.074], ["Ge", 0.4987, 0.0008, 0.0734], ["Ge", 0.7507, 0.2512, 0.0729], ["Ge", 0.5032, 0.5, 0.0745], ["Ge", 0.7507, 0.7507, 0.0757], ["Ge", 0.3697, 0.1237, 0.0343], ["Ge", 0.3764, 0.626, 0.0367], ["Ge", 0.8794, 0.1311, 0.0334], ["Ge", 0.8751, 0.6204, 0.0389], ["Si", 0.1265, 0.3688, 0.0366], ["Si", 0.1329, 0.8883, 0.0377], ["Si", 0.6356, 0.3861, 0.0358], ["Si", 0.6342, 0.8816, 0.0383], ["Si", 0.2214, 0.025, 0.9948], ["Si", 0.2693, 0.4801, 0.0024], ["Si", 0.7764, 0.9773, 0.9989], ["Si", 0.7395, 0.528, 0.997], ["Ge", 0.0126, 0.2466, 0.9921], ["Ge", 0.9949, 0.7646, 0.0051], ["Ge", 0.4906, 0.2738, 0.0012], ["Ge", 0.5261, 0.7393, 0.0013], ["O", 0.2924, 0.1859, 0.8902], ["Sc", 0.1602, 0.8394, 0.5229], ["O", 0.4671, 0.4794, 0.4995], ["O", 0.8754, 0.8706, 0.9941], ["O", 0.579, 0.9929, 0.5616], ["O", 0.1172, 0.1177, 0.9831], ["O", 0.8076, 0.5028, 0.9605], ["O", 0.3077, 0.4508, 0.5534], ["Sc", 0.3943, 0.7066, 0.7491], ["O", 0.2291, 0.7729, 0.7362], ["O", 0.1114, 0.6674, 0.8876], ["O", 0.4469, 0.7173, 0.57], ["Sc", 0.5933, 0.361, 0.6302], ["O", 0.314, 0.9267, 0.5559], ["Sc", 0.8353, 0.1252, 0.4544], ["O", 0.521, 0.2385, 0.9569], ["O", 0.5555, 0.3524, 0.6866], ["Sc", 0.4274, 0.8836, 0.6807], ["O", 0.0235, 0.7227, 0.9608], ["Sc", 0.1419, 0.9334, 0.7352], ["Ba", 0.2791, 0.024, 0.4392], ["Sc", 0.613, 0.083, 0.5141], ["O", 0.279, 0.9639, 0.9605], ["Sc", 0.5601, 0.3515, 0.7397], ["O", 0.0488, 0.9349, 0.6907], ["Sc", 0.1842, 0.9789, 0.6565], ["O", 0.2891, 0.2812, 0.4189], ["Ba", 0.3704, 0.389, 0.9174], ["Ba", 0.5047, 0.0156, 0.9395], ["Ba", 0.022, 0.5037, 0.9329], ["O", 0.2796, 0.7846, 0.4204], ["Sc", 0.3016, 0.8031, 0.5944], ["Sc", 0.3578, 0.3901, 0.4618], ["O", 0.576, 0.959, 0.6914], ["O", 0.9079, 0.8518, 0.8806], ["Ba", 0.8422, 0.1986, 0.7455], ["O", 0.1508, 0.4051, 0.8853], ["Sc", 0.1878, 0.2684, 0.8527], ["O", 0.8286, 0.7093, 0.647], ["O", 0.0058, 0.8806, 0.5453], ["O", 0.6395, 0.6304, 0.9889], ["Sc", 0.4864, 0.8577, 0.5341], ["O", 0.0275, 0.3098, 0.5731], ["O", 0.7917, 0.1016, 0.6855], ["O", 0.2021, 0.6957, 0.559], ["O", 0.9637, 0.3375, 0.7047], ["O", 0.4603, 0.53, 0.7402], ["Ba", 0.7802, 0.5078, 0.6853], ["O", 0.622, 0.6206, 0.3943], ["O", 0.4581, 0.0045, 0.4975], ["Ba", 0.1937, 0.2747, 0.7125], ["O", 0.0436, 0.162, 0.8437], ["O", 0.3851, 0.9367, 0.6299], ["Sc", 0.6212, 0.1287, 0.6854], ["Ba", 0.0791, 0.4936, 0.5323], ["O", 0.7311, 0.4023, 0.7506], ["O", 0.3889, 0.3016, 0.7565], ["Sc", 0.2017, 0.6659, 0.4573], ["O", 0.3276, 0.7291, 0.4941], ["O", 0.0893, 0.867, 0.7925], ["O", 0.761, 0.7832, 0.4254], ["Sc", 0.2011, 0.548, 0.8527], ["O", 0.571, 0.5393, 0.6452], ["Ba", 0.6596, 0.6441, 0.5928], ["O", 0.8625, 0.5775, 0.5503], ["Ba", 0.9487, 0.4788, 0.7704], ["O", 0.1697, 0.8164, 0.6304], ["O", 0.6288, 0.1223, 0.3936], ["O", 0.1306, 0.1399, 0.3898], ["O", 0.374, 0.3845, 0.9921], ["O", 0.1096, 0.0922, 0.7587], ["O", 0.0775, 0.7342, 0.4852], ["Ba", 0.0595, 0.3165, 0.4419], ["O", 0.3063, 0.6366, 0.7958], ["O", 0.2257, 0.5312, 0.9644], ["Sc", 0.3152, 0.4578, 0.7743], ["Ba", 0.7982, 0.3656, 0.5592], ["Sc", 0.4742, 0.0652, 0.6001], ["Ba", 0.1439, 0.6358, 0.6865], ["Ba", 0.5183, 0.7605, 0.4476], ["O", 0.5597, 0.1716, 0.6329], ["O", 0.3524, 0.588, 0.8785], ["O", 0.2919, 0.4623, 0.6652], ["O", 0.2113, 0.4888, 0.4683], ["O", 0.1553, 0.1433, 0.6442], ["O", 0.9573, 0.0332, 0.4252], ["Sc", 0.4443, 0.5266, 0.6826], ["Ba", 0.9812, 0.7314, 0.5958], ["O", 0.4359, 0.9197, 0.8796], ["O", 0.5676, 0.4038, 0.5775], ["O", 0.1779, 0.0219, 0.5027], ["O", 0.7665, 0.3716, 0.6284], ["O", 0.0565, 0.6263, 0.8204], ["Sc", 0.1256, 0.694, 0.7749], ["Ba", 0.797, 0.766, 0.9324], ["O", 0.1263, 0.6317, 0.3981], ["O", 0.3876, 0.1837, 0.5685], ["O", 0.6125, 0.7734, 0.51], ["O", 0.173, 0.4937, 0.7463], ["Ba", 0.2687, 0.7452, 0.931], ["O", 0.471, 0.9505, 0.4136], ["Sc", 0.3636, 0.6048, 0.5342], ["O", 0.6114, 0.1747, 0.7384], ["Ba", 0.9956, 0.0475, 0.9037], ["O", 0.4779, 0.8297, 0.7738], ["O", 0.2916, 0.9855, 0.7026], ["O", 0.7311, 0.9963, 0.9584], ["Ba", 0.8256, 0.8599, 0.6949], ["O", 0.7617, 0.0259, 0.4918], ["O", 0.2818, 0.0876, 0.8199], ["Ba", 0.9339, 0.2218, 0.6469], ["Sc", 0.3264, 0.0916, 0.5239], ["Sc", 0.303, 0.0233, 0.869], ["O", 0.9857, 0.6693, 0.7391], ["Sc", 0.1156, 0.0385, 0.8103], ["Ba", 0.432, 0.0617, 0.7653], ["Sc", 0.4591, 0.3435, 0.5383], ["O", 0.941, 0.4857, 0.4201], ["O", 0.6168, 0.2581, 0.513], ["O", 0.1488, 0.9313, 0.8666], ["Ba", 0.2383, 0.3263, 0.6083], ["Ba", 0.8445, 0.7951, 0.4935], ["Ba", 0.465, 0.7397, 0.8392], ["Sc", 0.0441, 0.7833, 0.8537], ["O", 0.9171, 0.2337, 0.4867], ["Ba", 0.6788, 0.4249, 0.4643], ["O", 0.2414, 0.3971, 0.8201], ["O", 0.3461, 0.2504, 0.4959], ["Ba", 0.998, 0.106, 0.5384], ["O", 0.4941, 0.7913, 0.9585], ["O", 0.4147, 0.7099, 0.6906], ["O", 0.7841, 0.2665, 0.4214], ["O", 0.484, 0.4543, 0.4234]]}, "structure_after_r2scan": {"lattice_angstrom": [[11.229, 0.0, 0.0], [0.0, 11.229, 0.0], [0.0, 0.0, 37.062]], "sites_fractional": [["Ge", 0.0042, 0.0282, 0.3785], ["Ge", 0.24, 0.2394, 0.3721], ["Ge", 0.0098, 0.5235, 0.3786], ["Ge", 0.2273, 0.7327, 0.3775], ["Ge", 0.5223, 0.0108, 0.3735], ["Ge", 0.7256, 0.229, 0.3785], ["Ge", 0.5123, 0.5046, 0.3802], ["Ge", 0.7287, 0.7316, 0.381], ["Ge", 0.3777, 0.1204, 0.3376], ["Ge", 0.3713, 0.6194, 0.3418], ["Ge", 0.8669, 0.1272, 0.3386], ["Ge", 0.8695, 0.628, 0.3413], ["Si", 0.1235, 0.3843, 0.3402], ["Si", 0.119, 0.8792, 0.3428], ["Si", 0.6264, 0.3761, 0.3415], ["Si", 0.6319, 0.8711, 0.3393], ["Si", 0.246, 0.996, 0.3033], ["Si", 0.2493, 0.4991, 0.3028], ["Si", 0.749, 0.9957, 0.3021], ["Si", 0.7498, 0.4983, 0.3037], ["Ge", 0.001, 0.2542, 0.3031], ["Ge", 0.9986, 0.7532, 0.3037], ["Ge", 0.503, 0.254, 0.3026], ["Ge", 0.4995, 0.7492, 0.3037], ["Ge", 0.1264, 0.1236, 0.2651], ["Ge", 0.3736, 0.3764, 0.2651], ["Ge", 0.1264, 0.6236, 0.2651], ["Ge", 0.3736, 0.8764, 0.2651], ["Ge", 0.6264, 0.1236, 0.2651], ["Ge", 0.8736, 0.3764, 0.2651], ["Ge", 0.6264, 0.6236, 0.2651], ["Ge", 0.8736, 0.8764, 0.2651], ["Ge", 0.0014, 0.9986, 0.2264], ["Ge", 0.2486, 0.2514, 0.2264], ["Ge", 0.0014, 0.4986, 0.2264], ["Ge", 0.2486, 0.7514, 0.2264], ["Ge", 0.5014, 0.9986, 0.2264], ["Ge", 0.7486, 0.2514, 0.2264], ["Ge", 0.5014, 0.4986, 0.2264], ["Ge", 0.7486, 0.7514, 0.2264], ["Ge", 0.3736, 0.1236, 0.1885], ["Ge", 0.3736, 0.6236, 0.1885], ["Ge", 0.8736, 0.1236, 0.1885], ["Ge", 0.8736, 0.6236, 0.1885], ["Si", 0.1264, 0.3764, 0.1885], ["Si", 0.1264, 0.8764, 0.1885], ["Si", 0.6264, 0.3764, 0.1885], ["Si", 0.6264, 0.8764, 0.1885], ["Si", 0.2486, 0.9986, 0.1515], ["Si", 0.2486, 0.4986, 0.1515], ["Si", 0.7486, 0.9986, 0.1515], ["Si", 0.7486, 0.4986, 0.1515], ["Ge", 0.0014, 0.2514, 0.1515], ["Ge", 0.0014, 0.7514, 0.1515], ["Ge", 0.5014, 0.2514, 0.1515], ["Ge", 0.5014, 0.7514, 0.1515], ["Ge", 0.1264, 0.1236, 0.1136], ["Ge", 0.3736, 0.3764, 0.1136], ["Ge", 0.1264, 0.6236, 0.1136], ["Ge", 0.3736, 0.8764, 0.1136], ["Ge", 0.6264, 0.1236, 0.1136], ["Ge", 0.8736, 0.3764, 0.1136], ["Ge", 0.6264, 0.6236, 0.1136], ["Ge", 0.8736, 0.8764, 0.1136], ["Ge", 0.0013, 0.9991, 0.0747], ["Ge", 0.2542, 0.2435, 0.0747], ["Ge", 0.0006, 0.4989, 0.0751], ["Ge", 0.2498, 0.7524, 0.0742], ["Ge", 0.4999, 0.9988, 0.0739], ["Ge", 0.747, 0.2536, 0.0739], ["Ge", 0.5032, 0.4988, 0.0741], ["Ge", 0.7519, 0.7488, 0.0755], ["Ge", 0.3716, 0.1181, 0.0335], ["Ge", 0.3737, 0.6244, 0.0361], ["Ge", 0.8583, 0.1162, 0.0346], ["Ge", 0.8744, 0.6205, 0.0371], ["Si", 0.1353, 0.3829, 0.0385], ["Si", 0.1279, 0.8808, 0.0368], ["Si", 0.6313, 0.38, 0.0348], ["Si", 0.6298, 0.8748, 0.0381], ["Si", 0.2231, 0.0149, 0.9963], ["Si", 0.2766, 0.4783, 0.9996], ["Si", 0.7649, 0.9636, 0.9964], ["Si", 0.7367, 0.5202, 0.9977], ["Ge", 0.0313, 0.2195, 0.0126], ["Ge", 0.9919, 0.7627, 0.0014], ["Ge", 0.4905, 0.2655, 0.9993], ["Ge", 0.5235, 0.7342, 0.0004], ["O", 0.2899, 0.1485, 0.886], ["Sc", 0.147, 0.8093, 0.5211], ["O", 0.454, 0.4443, 0.4999], ["O", 0.8736, 0.8699, 0.9894], ["O", 0.5566, 0.955, 0.561], ["O", 0.1209, 0.1222, 0.9862], ["O", 0.8016, 0.4944, 0.9604], ["O", 0.2884, 0.4113, 0.552], ["Sc", 0.3633, 0.6573, 0.7481], ["O", 0.1984, 0.7326, 0.7375], ["O", 0.1111, 0.633, 0.8854], ["O", 0.4267, 0.6778, 0.5678], ["Sc", 0.5692, 0.3163, 0.6292], ["O", 0.2991, 0.8931, 0.5553], ["Sc", 0.8233, 0.1085, 0.4548], ["O", 0.516, 0.224, 0.9553], ["O", 0.5313, 0.306, 0.6858], ["Sc", 0.4005, 0.8371, 0.68], ["O", 0.0228, 0.7215, 0.9575], ["Sc", 0.1182, 0.8943, 0.7315], ["Ba", 0.2676, 0.0184, 0.4381], ["Sc", 0.6006, 0.0445, 0.5141], ["O", 0.2677, 0.955, 0.9602], ["Sc", 0.5406, 0.3035, 0.7389], ["O", 0.0254, 0.8911, 0.6878], ["Sc", 0.1626, 0.9317, 0.653], ["O", 0.2818, 0.2694, 0.4167], ["Ba", 0.36, 0.3624, 0.9145], ["Ba", 0.4877, 0.005, 0.9346], ["Ba", 0.0186, 0.4979, 0.9309], ["O", 0.2758, 0.7739, 0.4207], ["Sc", 0.281, 0.7618, 0.5922], ["Sc", 0.3467, 0.3656, 0.4611], ["O", 0.5478, 0.9157, 0.6901], ["O", 0.8884, 0.8063, 0.881], ["Ba", 0.8249, 0.1483, 0.741], ["O", 0.1397, 0.3722, 0.8874], ["Sc", 0.1665, 0.234, 0.8554], ["O", 0.803, 0.6654, 0.6431], ["O", 0.9912, 0.8485, 0.5436], ["O", 0.6364, 0.6225, 0.99], ["Sc", 0.467, 0.8172, 0.5317], ["O", 0.0057, 0.2756, 0.5738], ["O", 0.7655, 0.0554, 0.6807], ["O", 0.1831, 0.6582, 0.5556], ["O", 0.9447, 0.2919, 0.7009], ["O", 0.4354, 0.4833, 0.74], ["Ba", 0.7625, 0.4595, 0.6842], ["O", 0.6155, 0.6197, 0.3933], ["O", 0.4462, 0.9683, 0.4953], ["Ba", 0.1758, 0.2318, 0.7087], ["O", 0.0322, 0.1161, 0.8469], ["O", 0.3578, 0.8909, 0.6294], ["Sc", 0.5952, 0.0857, 0.6828], ["Ba", 0.0596, 0.4545, 0.53], ["O", 0.712, 0.3554, 0.7486], ["O", 0.3687, 0.2528, 0.7558], ["Sc", 0.1976, 0.6455, 0.4559], ["O", 0.321, 0.7054, 0.4939], ["O", 0.0569, 0.819, 0.7987], ["O", 0.7555, 0.7835, 0.4237], ["Sc", 0.1912, 0.5127, 0.8491], ["O", 0.5471, 0.4937, 0.6451], ["Ba", 0.634, 0.5988, 0.5923], ["O", 0.8443, 0.5375, 0.5456], ["Ba", 0.9339, 0.425, 0.7692], ["O", 0.1463, 0.7684, 0.6277], ["O", 0.6213, 0.1186, 0.3927], ["O", 0.1246, 0.1335, 0.3867], ["O", 0.3766, 0.3791, 0.9903], ["O", 0.0663, 0.043, 0.758], ["O", 0.0685, 0.7112, 0.4819], ["Ba", 0.045, 0.2987, 0.4391], ["O", 0.2781, 0.5893, 0.7962], ["O", 0.2242, 0.5234, 0.9623], ["Sc", 0.2941, 0.4075, 0.7733], ["Ba", 0.7795, 0.3266, 0.5588], ["Sc", 0.4449, 0.0217, 0.5982], ["Ba", 0.1221, 0.5894, 0.6863], ["Ba", 0.5093, 0.7598, 0.4454], ["O", 0.527, 0.1292, 0.6316], ["O", 0.3471, 0.5502, 0.8751], ["O", 0.2684, 0.4124, 0.6652], ["O", 0.2055, 0.469, 0.4688], ["O", 0.1344, 0.0944, 0.639], ["O", 0.951, 0.0313, 0.4232], ["Sc", 0.421, 0.4785, 0.6825], ["Ba", 0.9587, 0.6936, 0.5924], ["O", 0.416, 0.879, 0.8783], ["O", 0.5478, 0.365, 0.5769], ["O", 0.1651, 0.9892, 0.501], ["O", 0.7426, 0.3237, 0.6277], ["O", 0.0333, 0.5782, 0.8213], ["Sc", 0.094, 0.6552, 0.7759], ["Ba", 0.767, 0.7416, 0.9332], ["O", 0.1261, 0.6215, 0.3963], ["O", 0.3678, 0.1478, 0.5664], ["O", 0.6017, 0.7465, 0.5078], ["O", 0.1537, 0.438, 0.7443], ["Ba", 0.2672, 0.7308, 0.9247], ["O", 0.4579, 0.9479, 0.4108], ["Sc", 0.3411, 0.5668, 0.5321], ["O", 0.5924, 0.1285, 0.7362], ["Ba", 0.9844, 0.9942, 0.9058], ["O", 0.4533, 0.7803, 0.7704], ["O", 0.2648, 0.943, 0.7009], ["O", 0.7142, 0.9889, 0.9571], ["Ba", 0.796, 0.8205, 0.6897], ["O", 0.7555, 0.002, 0.4918], ["O", 0.2611, 0.0248, 0.8143], ["Ba", 0.9139, 0.1753, 0.643], ["Sc", 0.3139, 0.0554, 0.522], ["Sc", 0.2858, 0.9839, 0.8648], ["O", 0.963, 0.6195, 0.7398], ["Sc", 0.0894, 0.9956, 0.8093], ["Ba", 0.4144, 0.013, 0.7617], ["Sc", 0.4401, 0.3051, 0.538], ["O", 0.9404, 0.4734, 0.4169], ["O", 0.5988, 0.2199, 0.5127], ["O", 0.1355, 0.8869, 0.87], ["Ba", 0.2175, 0.2858, 0.6066], ["Ba", 0.8342, 0.7665, 0.4923], ["Ba", 0.4512, 0.7012, 0.8348], ["Sc", 0.0263, 0.7432, 0.8527], ["O", 0.9091, 0.2145, 0.4866], ["Ba", 0.6595, 0.4075, 0.4689], ["O", 0.2209, 0.3529, 0.8204], ["O", 0.3301, 0.2159, 0.4925], ["Ba", 0.9865, 0.0753, 0.5369], ["O", 0.497, 0.7818, 0.9568], ["O", 0.3796, 0.6622, 0.6903], ["O", 0.777, 0.2575, 0.4227], ["O", 0.4756, 0.4499, 0.4233]]}, "definitions": "The barrier for holes is the channel's valence edge less the insulator's, and that for electrons is the insulator's conduction edge less the channel's. By our own rule, the glass's valence edge passes over one filled level for every 20 anions, which in oxides usually puts it 0.2 to 0.7 eV under the highest, and with nitrogen can put it further. Its conduction edge passes over up to as many empty levels that are spread over fewer than ten atoms.", "run_times": ["r²SCAN and HSE06 on the channel's crystal in our DFT code (8 atoms): 227 s on 16 vCPUs (AMD EPYC).", "melt, quench and vibrations of the glass with PET-MAD, 6 runs (99 atoms): 822 to 1,920 s each on 4 vCPUs (AMD EPYC, Intel Xeon).", "r²SCAN relaxation of the glass in our DFT code, 6 runs (99 atoms): 348 to 1,163 s each on 16 vCPUs (Intel Xeon).", "levels of the glass in our DFT code, once with HSE06 and twice with dielectric-dependent PBE0, 6 runs (99 atoms): 363 to 711 s each on 16 vCPUs (AMD EPYC, Intel Xeon).", "melt and quench of the insulator on the channel with PET-MAD, 10 runs (221 atoms): 769 to 3,725 s each on 16 vCPUs (AMD EPYC).", "r²SCAN relaxation of the stack in our DFT code, 10 runs (221 atoms): 287 to 853 s each on 16 vCPUs (AMD EPYC, Intel Xeon)."]}